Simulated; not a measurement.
{"formula": "MnNb2Te6", "space_group": "C2/m", "property": "relaxed structure and formation energy", "method": {"name": "r²SCAN+rVV10", "program": "dft", "known_error": "On layered crystals in our tests, it missed measured formation enthalpies by 0.08 eV per atom and volumes by 1.9% on average. Its competing phases and elements may have used any of our builds. Put on one zero, their energies agreed within 0.13 meV per atom in nine of ten, but about one magnetic run in fifty ended in another state."}, "notes": ["The values with spin–orbit coupling rest on a further run, with no atom moved and the spins started along c. All the others leave it out.", "The hull is built from a list of measured and predicted phases of these elements, in the same method. Most of those were relaxed by a learned potential and then loosely by DFT, which in a few left the potential's cell as it was.", "In our tests the cohesive energies of 22 transition metals missed by 0.4 eV per atom on average, and a compound carries its elements' errors in proportion.", "The states at the Fermi level are averaged over about 0.1 eV.", "A label such as Te1 counts that element's sites, in the structure's order.", "The formation energy is relative to antiferromagnetic δ-Mn (lower in r²SCAN+rVV10 than its usual form), bcc Nb and trigonal Te.", "Our list of phases has no other structure of this formula, so none was compared.", "A non-collinear magnetic order, of which none was calculated, may be lower.", "r²SCAN+rVV10 can give a metal moments that are too large, or that the real one lacks, and can choose the wrong order."], "caution": "Some of these results are doubtful; see the notes after them.", "values": {"formation_energy_eV_per_atom": -0.478, "energy_above_hull_meV_per_atom": 28, "cohesive_energy_eV_per_atom": 4.04, "band_gap_eV": 0.0, "states_at_fermi_level_per_eV_per_atom": 0.42, "unenhanced_sommerfeld_coefficient_mJ_per_K2_per_mol_of_atoms": 0.98, "density_g_per_cm3": 6.96, "volume_Å3_per_atom": 26.66, "magnetic_order": "antiferromagnetic", "kind_of_order_is_decided_in_this_method": true, "net_moment_μB_per_formula_unit": 0.0, "formation_energy_with_spin_orbit_eV_per_atom": -0.479, "band_gap_with_spin_orbit_eV": 0.0, "states_at_fermi_level_with_spin_orbit_per_eV_per_atom": 0.41, "dimensions_of_bonding": 2, "is_polar": false, "nearest_neighbours_Å": {"Mn–Te": 2.69, "Nb–Te": 2.77}, "neighbours": {"Mn": "6 Te (4 at 2.69 and 2 at 2.71 Å) [MnTe₆ octahedron, angles 85 to 95°]", "Nb": "6 Te at 2.77 to 2.90 Å and 2 Nb at 3.17 Å [NbTe₆ octahedron, angles 79 to 110°]", "Te1": "1 Mn at 2.71 Å and 2 Nb at 2.83 Å", "Te2": "3 Nb (1 at 2.77 and 2 at 2.78 Å)", "Te3": "2 Mn at 2.69 Å and 1 Nb at 2.90 Å"}, "shortest_distances_of_other_pairs_Å": {"Mn–Mn": 3.65}, "lowest_mixture_of_other_formulas": [{"formula": "NbTe2", "space_group": "C2/m", "share_of_atoms": 0.5, "formation_energy_eV_per_atom": -0.547, "structure_is_from": "the Materials Project"}, {"formula": "NbTe4", "space_group": "P4/ncc", "share_of_atoms": 0.278, "formation_energy_eV_per_atom": -0.385, "structure_is_from": "the Materials Project"}, {"formula": "MnTe", "space_group": "P4/nmm", "share_of_atoms": 0.222, "formation_energy_eV_per_atom": -0.568, "structure_is_from": "our own calculations"}], "energy_above_that_mixture_meV_per_atom": 28}, "structure": {"cell": {"a": 14.665, "b": 3.65, "c": 9.338, "beta": 106.23}, "sites": [["Mn", "2a", 0, 0, 0], ["Nb", "4i", 0.3109, 0, 0.6304], ["Te", "4i", 0.0351, 0, 0.3008], ["Te", "4i", 0.3257, 0, 0.3413], ["Te", "4i", 0.3601, 0, 0.9538]], "relaxed_in": "r²SCAN+rVV10", "before_relaxation": {"source": "a calculated one from the Alexandria database", "space_group": "C2/m", "cell": {"a": 14.992, "b": 3.619, "c": 9.543, "beta": 107.91}, "sites": [["Mn", "2a", 0, 0, 0], ["Nb", "4i", 0.3107, 0, 0.6288], ["Te", "4i", 0.0346, 0, 0.2949], ["Te", "4i", 0.3256, 0, 0.3442], ["Te", "4i", 0.3626, 0, 0.9511]]}}, "notes_on_the_results": {"notes": ["DFT reaches this structure both by itself and after a learned potential has taken the relaxation's first steps. No distortion of lower symmetry was looked for, except any that an order of spins or orbitals brings, so the crystal may be unstable against one.", "Through its 6 Te, Mn shares edges with 2 Mn and 4 Nb. Through its 6 Te, Nb shares edges with 2 Mn and 4 Nb.", "The strongest bonds, judged by their lengths, form layers, and the shortest contact between those is Te–Te at 3.68 Å.", "The MnTe in the mixture lies 12 meV per atom below its usual form, which is in space group P6_3/mmc (COD 1537607).", "The relaxed crystal is itself among the listed phases, one from Alexandria.", "In its magnetic order, a distortion shifts atoms by up to 0.03 Å, which is averaged out in the structure that is given."]}, "run_times": {"relaxation_and_ground_state": ["The learned potential PET-OMat, first guess at the structure, which DFT may not use (9 atoms): 10 s on 4 vCPUs (AMD EPYC).", "r²SCAN+rVV10 single point, 7 runs (spin-polarised): from 17 s (9 atoms, 240 k-points, light settings) to 38 s (18 atoms, 144 k-points, light settings) on 4 vCPUs, summing to 2.9 min.", "r²SCAN+rVV10 single point, 10 runs (spin-polarised, light settings): from 10 s (9 atoms, 225 k-points) to 2.1 min (36 atoms, 72 k-points) on 16 vCPUs, summing to 8.6 min.", "r²SCAN+rVV10 single point (36 atoms, 80 k-points, spin-polarised, light settings): 6 s on one H100 GPU.", "r²SCAN+rVV10 relaxation, 6 runs (spin-polarised): from 57 s (9 atoms, 768 k-points, 5 steps) to 6.2 min (36 atoms, 192 k-points, 4 steps) on 16 vCPUs, summing to 15 min.", "r²SCAN+rVV10 relaxation, 2 runs (9 atoms, spin-polarised, 5 steps): 43 s (60 k-points) and 57 s (180 k-points) on 4 vCPUs (Intel Xeon).", "r²SCAN+rVV10 relaxation (9 atoms, 432 k-points, spin-polarised, 5 steps): 5 s on one H100 GPU.", "r²SCAN+rVV10 single point with band energies (36 atoms, 192 k-points, bands at 178 k-points, spin-polarised): 10 min on 16 vCPUs (Intel Xeon).", "r²SCAN+rVV10 single point with density of states (36 atoms, 24 k-points, 192-point k-mesh for the density of states, spin-polarised): 3.6 min on 16 vCPUs (Intel Xeon).", "r²SCAN+rVV10+SOC single point with density of states (36 atoms, 24 k-points, 192-point k-mesh for the density of states): 2.3 h on 16 vCPUs (Intel Xeon).", "Together these used 47 vCPU-hours and 11 s of an H100."]}}